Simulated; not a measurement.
{"formula": "MnGe2Te2F2", "space_group": "P-4m2", "property": "band gap and magnetic moments under pressure", "method": {"name": "r²SCAN, from cells of slightly less and more volume with the shape and atoms relaxed, at 0 K", "program": "dft", "known_error": "In our tests of r²SCAN on nine mostly stiff crystals without moments, the gap's dE/d ln V was on average 1.0 eV from the measured one and its dE/dP 7 meV per GPa, though a soft crystal's error per GPa can be many times that, and those tests say nothing of a magnet's slopes."}, "notes": ["The slopes leave out spin–orbit coupling, which can change them.", "The remaining notes are on the crystal's structure and ground state.", "r²SCAN can choose the wrong magnetic order, or give one to a crystal that really has none."], "caution": "Some of these results are doubtful; see the notes after them.", "structure": {"cell": {"a": 3.936, "c": 9.434}, "sites": [["Mn", "1a", 0, 0, 0], ["Ge", "2g", 0, 0.5, 0.3561], ["Te", "2g", 0, 0.5, 0.8032], ["F", "1c", 0.5, 0.5, 0.5], ["F", "1d", 0, 0, 0.5]], "relaxed_in": "r²SCAN", "starting_structure": "a calculated one from the Open Quantum Materials Database"}, "values": {"gap_slope_with_pressure_meV_per_GPa": -5.1, "gap_slope_with_log_volume_eV": 0.29, "least_direct_gap_slope_with_log_volume_eV": null, "log_moment_slope_with_log_volume": 0.22, "hydrostatic_bulk_modulus_GPa": 56.7}, "ground_state": {"method": "r²SCAN", "program": "dft", "energy_above_hull_meV_per_atom": 435, "band_gap_eV": 0.33, "band_gap_with_spin_orbit_eV": 0.32, "magnetic_order": "antiferromagnetic"}, "notes_on_the_results": {"notes": ["With 1% less and more volume (steps of 0.01 in ln V), and the shape and atoms relaxed, in the same magnetic order, the pressure changes by +0.58 and −0.56 GPa, which is a bulk modulus of 56.7 GPa. Each 1% of volume changes a by 0.33% and c by 0.34%.", "The r²SCAN gap changes by −3 meV when squeezed and by +3 meV when stretched, so dE/d ln V is 0.29 eV and dE/dP is −5.1 meV per GPa.", "The least direct gap changes by 0 meV when squeezed and by −9 meV when stretched. Those make no single slope. The squeezed side alone gives a dE/d ln V of 0.02 eV and the stretched side −0.91, and neither counts as a result.", "The integral of the spin density's size, which is 0.68 μB per atom, changes by −0.22% when squeezed and by +0.22% when stretched, so d ln m/d ln V is 0.22.", "A small strain leads to a lower energy, so the structure may be unstable, and these results are for it with its symmetry kept.", "A slope of under 1 eV in the volume is within the method's error, so even its sign is unsure.", "The remaining notes are on the crystal's structure and ground state.", "Without a U, the gap in r²SCAN of a compound with moments on an open d shell can be several times too narrow."]}, "run_times": {"this_property": ["r²SCAN relaxation in a fixed cell, 5 runs (14 atoms, 147 k-points, spin-polarised): from 13 s (1 step) to 24 s (3 steps) on 16 vCPUs (AMD EPYC), summing to 83 s.", "r²SCAN single point with band energies, 3 runs (14 atoms, 147 k-points, bands at 22 k-points, spin-polarised): 12 to 23 s each on 16 vCPUs (AMD EPYC), summing to 49 s.", "Together these used 35 vCPU-minutes."]}}